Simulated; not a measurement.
{"material": "amorphous SiO₂/largely crystalline HfO₂ with an oxide layer of 50% P and 50% Zr", "family": "dipole layers between amorphous silica and largely crystalline hafnia", "design": {"dopant": "Zr", "codopant": "P", "share": 50}, "added_cations_1e14_per_cm2": {"P": 3.63, "Zr": 3.63}, "method": "Learned potentials made this structure. NEP89 quenched the two films, and PET-MAD relaxed them, and then, with every mass set to 25 u, melted the middle of the stack at 5000 K, held it at 3200 K for 4.5 ps, cooled it to 1400 K in 9 ps and then to 100 K, and relaxed it. r²SCAN at 500 eV (PAW, Γ point, dipole correction) then relaxed it for up to 12 steps, towards 0.12 eV/Å. Atoms tagged 0 stayed where the potentials put them, and those tagged 2 moved as one body. The undoped stacks' and crystalline oxides' values were calculated beforehand in the DFT code, with the same PAW files. A threshold shift is the vacuum step of a blank, which is the same stack with a layer of HfO₂, less this stack's. In trials with P alone, no chain of bonds joined the silica to the hafnia in 3 of 16 cells. The shift of such a cell is that of two separate faces with the oxide between them, and not of a bonded gate stack.", "check_against_measurements": "This method missed its check: for six elements, differences between mean shifts were 0.32 V off, where 0.25 was allowed and predicting no change gives 0.44. That supports a large change's direction, and not its size. The other quantities are unchecked. No measured shift was compared for P. No measured shift was compared for Zr.", "limits": "There is no silicon channel, gate metal or fixed charge, and the layer was put at the interface by hand. The potentials have no explicit long-range electrostatics. PET-MAD's energies favour large dipoles more than r²SCAN's do, so it probably exaggerates differences between layers. The slab's free faces can set its gap. The melt's height is fixed by an assumed volume for each oxide, which the added thickness mostly repeats.", "note": "This is one small glass. Its step scatters from glass to glass by 0.6 to 1.2 V, depending on the layer, so only the mean of many is a prediction. A state's shares are as the DFT code divides it among the atoms, and another division would give other shares.", "zero_of_the_shifts": "The blank only adds HfO₂ to HfO₂, which should shift nothing, yet its vacuum step lies 0.26 ± 0.05 V from that of the stack with no layer, for an unknown cause. So the zero of these shifts is unsure by about that much, and those from the blank were mostly more negative than the measured ones.", "threshold_shift_of_all_cells_V": {"mean": -0.347, "standard_error": 0.082, "cells": 127, "mean_from_the_stack_with_no_layer": -0.082}, "r2SCAN": {"vacuum_step_hafnia_less_silica_eV": -0.831, "slab_gap_eV": 4.273, "highest_filled_state_shares": {"O": 0.96, "Si": 0.0, "Hf": 0.04, "Zr": 0.0, "P": 0.0}, "lowest_empty_state_shares": {"O": 0.31, "Si": 0.01, "Hf": 0.13, "Zr": 0.54, "P": 0.01}, "threshold_shift_V": -0.185, "largest_force_left_eV_per_angstrom": 0.086, "dopants": {"P": {"effective_coordination_number": 3.97, "oxygen_bond_angstrom": 1.536, "share_of_its_oxygens_on_Si": 0.06, "share_of_its_oxygens_on_Hf": 0.62}, "Zr": {"effective_coordination_number": 4.88, "oxygen_bond_angstrom": 2.055, "share_of_its_oxygens_on_Si": 0.16, "share_of_its_oxygens_on_Hf": 0.53}}, "Si_O_Si_bridges": 46, "oxygens_on_one_Si": 4, "O_O_bonds": 0}, "structure_from_the_learned_potentials": {"cell_angstrom": [10.5, 10.5, 30.0], "elements": "O Si O O O Si Si Si Si O O Si O O O O Si O O O O O O Si O Si O O O O O Si O O O O Si O O Si O O Si O Si Si O O O Si Si Si Si O Si Si O Si O O O Si Si O O O O O O O O O O Hf O O O Hf Hf Hf O O O Hf O O O O Hf Hf Hf Hf O Hf Hf O O O O O Hf Hf O O O Hf Hf Hf O O O O O O O Hf O O O O O O O Hf O O Hf Hf Hf O O Hf O O O O Hf O O O O O O Hf O Zr O O O P O O O P O O Zr O O O P O O P O O Zr O O Zr", "tags": "10011101111111000001100011010111011110101011100001010001110100000111000122221112212121111111212211222121222122221112111221121212211122112211221211111111111111111111111111", "positions_angstrom": [[4.794, 9.977, 12.217], [4.524, 10.298, 6.103], [1.972, 4.996, 6.649], [3.288, 10.476, 10.148], [4.348, 3.314, 10.973], [4.142, 2.858, 12.56], [3.104, 3.962, 7.219], [9.801, 6.555, 12.296], [5.887, 9.102, 11.406], [9.915, 3.063, 11.519], [8.24, 6.41, 12.77], [0.691, 9.097, 12.006], [3.205, 1.543, 12.379], [7.436, 3.525, 11.035], [4.598, 0.019, 7.741], [3.506, 0.895, 5.44], [0.924, 6.164, 7.114], [7.426, 4.479, 6.496], [9.435, 8.549, 8.813], [0.205, 5.27, 12.701], [7.421, 9.517, 11.671], [1.912, 10.171, 7.044], [0.801, 6.593, 8.683], [9.848, 1.529, 6.447], [0.118, 7.836, 12.868], [6.795, 6.302, 11.997], [3.828, 8.836, 5.879], [8.054, 1.396, 12.36], [4.62, 3.964, 6.552], [3.433, 4.246, 13.202], [1.793, 3.926, 10.939], [10.475, 7.602, 9.62], [3.237, 8.404, 8.397], [5.148, 2.623, 13.807], [5.731, 5.316, 12.742], [3.675, 6.864, 13.596], [3.333, 0.047, 11.789], [7.57, 10.186, 7.696], [8.444, 3.624, 13.66], [2.565, 8.672, 6.923], [10.018, 10.201, 12.113], [9.697, 3.078, 6.854], [8.428, 2.951, 12.194], [5.891, 7.631, 12.022], [4.114, 5.673, 12.653], [2.15, 1.126, 6.323], [9.974, 0.565, 7.76], [9.91, 5.659, 6.73], [6.497, 2.114, 7.083], [3.265, 4.39, 10.323], [7.138, 0.727, 6.512], [8.573, 0.128, 11.54], [8.919, 4.444, 7.202], [8.658, 4.427, 8.82], [4.135, 9.626, 9.026], [7.315, 4.507, 9.745], [5.458, 9.105, 9.833], [0.69, 3.827, 12.127], [6.092, 4.233, 8.698], [0.922, 8.6, 10.471], [2.488, 2.455, 7.218], [8.942, 10.105, 8.578], [6.124, 3.7, 7.155], [1.508, 7.546, 6.44], [8.492, 1.073, 5.668], [7.03, 5.944, 10.433], [8.732, 0.393, 9.961], [9.7, 6.672, 10.686], [3.309, 4.565, 8.684], [6.03, 0.002, 5.567], [0.724, 1.404, 5.59], [3.63, 5.796, 11.083], [3.597, 2.708, 22.742], [5.347, 3.824, 23.024], [0.1, 5.234, 22.542], [5.34, 5.195, 24.493], [0.295, 7.052, 17.63], [7.018, 0.126, 20.489], [8.94, 3.053, 18.992], [7.1, 1.241, 24.133], [7.098, 10.485, 22.551], [0.161, 1.687, 18.543], [1.846, 10.445, 24.505], [5.289, 2.792, 18.958], [7.095, 7.958, 22.734], [1.885, 10.156, 17.21], [1.869, 9.315, 20.797], [3.189, 5.075, 15.897], [1.693, 2.869, 19.385], [3.431, 0.342, 20.467], [10.382, 5.612, 20.475], [10.491, 0.166, 17.024], [3.586, 5.235, 22.542], [1.806, 5.455, 17.308], [8.851, 3.823, 23.027], [8.844, 5.198, 24.494], [3.697, 9.317, 15.551], [5.133, 6.551, 20.179], [8.853, 10.446, 24.503], [5.348, 10.446, 24.507], [5.345, 9.076, 23.034], [3.549, 5.444, 20.414], [3.594, 10.484, 22.55], [7.002, 5.231, 15.779], [0.1, 2.708, 22.744], [3.591, 6.486, 24.127], [1.848, 3.826, 23.03], [10.368, 0.164, 20.442], [0.099, 10.486, 22.546], [0.094, 7.96, 22.737], [5.351, 2.388, 24.553], [1.84, 7.639, 24.557], [9.298, 3.942, 20.791], [4.754, 2.014, 16.831], [3.677, 9.56, 18.89], [3.599, 1.239, 24.133], [4.72, 3.846, 20.588], [8.734, 6.663, 20.328], [8.781, 9.425, 20.99], [1.85, 2.388, 24.56], [5.345, 7.636, 24.555], [0.059, 9.501, 18.818], [1.376, 7.014, 15.468], [7.092, 6.489, 24.123], [2.871, 7.148, 17.613], [7.09, 5.234, 22.538], [6.902, 7.4, 19.955], [8.846, 9.076, 23.03], [0.1, 1.237, 24.134], [5.275, 1.252, 20.583], [0.294, 4.425, 18.706], [1.849, 8.443, 18.879], [7.102, 2.709, 22.74], [8.841, 7.638, 24.554], [5.784, 9.044, 20.89], [3.317, 1.707, 18.88], [1.843, 9.076, 23.03], [3.593, 7.959, 22.743], [8.743, 3.383, 16.987], [1.797, 4.133, 20.95], [1.844, 5.196, 24.504], [8.849, 2.389, 24.56], [7.3, 9.168, 18.774], [0.093, 6.49, 24.127], [9.472, 6.461, 15.585], [8.844, 4.468, 15.436], [8.386, 0.126, 17.029], [2.575, 2.434, 15.425], [8.724, 1.328, 20.164], [0.032, 7.413, 16.123], [7.069, 3.42, 19.243], [5.287, 6.839, 16.354], [5.937, 9.831, 16.722], [6.168, 5.759, 16.973], [1.038, 2.949, 13.502], [10.185, 8.884, 15.961], [3.891, 0.075, 17.05], [5.364, 4.478, 17.369], [2.112, 9.703, 12.459], [0.265, 1.568, 15.48], [1.128, 2.756, 15.046], [0.629, 4.057, 15.733], [1.636, 1.362, 20.749], [7.055, 10.237, 17.64], [1.706, 6.654, 19.985], [2.946, 4.395, 18.615], [3.509, 7.386, 15.517], [6.974, 6.345, 18.125], [6.545, 0.926, 18.511], [4.39, 3.471, 15.535]]}, "structure_after_r2SCAN": {"cell_angstrom": [10.5, 10.5, 30.0], "elements": "O Si O O O Si Si Si Si O O Si O O O O Si O O O O O O Si O Si O O O O O Si O O O O Si O O Si O O Si O Si Si O O O Si Si Si Si O Si Si O Si O O O Si Si O O O O O O O O O O Hf O O O Hf Hf Hf O O O Hf O O O O Hf Hf Hf Hf O Hf Hf O O O O O Hf Hf O O O Hf Hf Hf O O O O O O O Hf O O O O O O O Hf O O Hf Hf Hf O O Hf O O O O Hf O O O O O O Hf O Zr O O O P O O O P O O Zr O O O P O O P O O Zr O O Zr", "tags": "10011101111111000001100011010111011110101011100001010001110100000111000122221112212121111111212211222121222122221112111221121212211122112211221211111111111111111111111111", "positions_angstrom": [[4.809, 9.971, 12.193], [4.524, 10.298, 6.103], [1.972, 4.996, 6.649], [3.281, 10.468, 10.137], [4.335, 3.271, 10.893], [4.154, 2.826, 12.472], [3.104, 3.962, 7.219], [9.783, 6.542, 12.261], [5.896, 9.089, 11.385], [9.881, 3.04, 11.387], [8.231, 6.404, 12.756], [0.702, 9.077, 11.99], [3.201, 1.522, 12.343], [7.378, 3.442, 10.955], [4.598, 0.019, 7.741], [3.506, 0.895, 5.44], [0.924, 6.164, 7.114], [7.426, 4.479, 6.496], [9.435, 8.549, 8.813], [0.167, 5.234, 12.624], [7.438, 9.471, 11.638], [1.912, 10.171, 7.044], [0.801, 6.593, 8.683], [9.848, 1.529, 6.447], [0.113, 7.81, 12.826], [6.79, 6.295, 11.988], [3.828, 8.836, 5.879], [8.056, 1.357, 12.331], [4.62, 3.964, 6.552], [3.449, 4.221, 13.12], [1.77, 3.925, 10.851], [10.472, 7.602, 9.611], [3.237, 8.404, 8.397], [5.195, 2.618, 13.678], [5.72, 5.304, 12.711], [3.629, 6.892, 13.425], [3.34, 0.022, 11.777], [7.57, 10.186, 7.696], [8.418, 3.627, 13.509], [2.565, 8.672, 6.923], [10.032, 10.182, 12.107], [9.697, 3.078, 6.854], [8.405, 2.9, 12.083], [5.884, 7.615, 11.988], [4.11, 5.661, 12.572], [2.15, 1.126, 6.323], [9.974, 0.565, 7.76], [9.91, 5.659, 6.73], [6.497, 2.114, 7.083], [3.257, 4.365, 10.287], [7.138, 0.727, 6.512], [8.584, 0.086, 11.531], [8.919, 4.444, 7.202], [8.658, 4.427, 8.82], [4.135, 9.626, 9.026], [7.31, 4.493, 9.728], [5.462, 9.1, 9.814], [0.646, 3.81, 12.007], [6.092, 4.233, 8.698], [0.931, 8.588, 10.456], [2.488, 2.455, 7.218], [8.942, 10.105, 8.578], [6.124, 3.7, 7.155], [1.508, 7.546, 6.44], [8.492, 1.073, 5.668], [7.048, 5.918, 10.436], [8.743, 0.386, 9.96], [9.674, 6.677, 10.656], [3.309, 4.565, 8.684], [6.03, 0.002, 5.567], [0.724, 1.404, 5.59], [3.646, 5.769, 11.01], [3.5, 2.741, 22.409], [5.25, 3.858, 22.691], [0.003, 5.268, 22.209], [5.243, 5.229, 24.16], [0.258, 7.136, 17.366], [6.923, 0.166, 20.164], [8.833, 3.076, 18.738], [7.003, 1.275, 23.8], [7.0, 10.518, 22.218], [0.047, 1.693, 18.266], [1.749, 10.479, 24.172], [5.216, 2.841, 18.687], [6.997, 7.992, 22.401], [1.766, 10.155, 16.943], [1.778, 9.349, 20.465], [3.142, 5.142, 15.663], [1.597, 2.895, 19.077], [3.345, 0.378, 20.144], [10.33, 5.649, 20.157], [10.368, 0.174, 16.747], [3.488, 5.269, 22.209], [1.742, 5.49, 17.051], [8.754, 3.857, 22.693], [8.747, 5.231, 24.16], [3.575, 9.415, 15.269], [5.099, 6.566, 19.89], [8.755, 10.479, 24.17], [5.25, 10.48, 24.173], [5.248, 9.11, 22.7], [3.481, 5.493, 20.098], [3.497, 10.517, 22.216], [6.95, 5.282, 15.524], [0.002, 2.742, 22.411], [3.494, 6.52, 23.794], [1.75, 3.859, 22.697], [10.272, 0.196, 20.128], [0.002, 10.519, 22.212], [-0.004, 7.993, 22.404], [5.254, 2.422, 24.22], [1.742, 7.672, 24.224], [9.224, 3.985, 20.482], [4.738, 2.117, 16.615], [3.599, 9.619, 18.559], [3.501, 1.272, 23.8], [4.629, 3.887, 20.304], [8.682, 6.691, 20.034], [8.667, 9.44, 20.649], [1.753, 2.421, 24.227], [5.248, 7.669, 24.222], [-0.062, 9.525, 18.519], [1.341, 7.059, 15.213], [6.995, 6.522, 23.789], [2.837, 7.185, 17.356], [6.993, 5.268, 22.205], [6.849, 7.454, 19.688], [8.748, 9.11, 22.696], [0.002, 1.27, 23.8], [5.181, 1.293, 20.246], [0.208, 4.456, 18.393], [1.765, 8.504, 18.558], [7.004, 2.743, 22.406], [8.744, 7.672, 24.221], [5.671, 9.096, 20.572], [3.211, 1.735, 18.558], [1.746, 9.11, 22.697], [3.496, 7.992, 22.41], [8.641, 3.37, 16.73], [1.704, 4.171, 20.624], [1.747, 5.23, 24.171], [8.751, 2.422, 24.227], [7.171, 9.219, 18.45], [-0.004, 6.524, 23.794], [9.446, 6.482, 15.351], [8.801, 4.504, 15.238], [8.274, 0.107, 16.662], [2.547, 2.452, 15.312], [8.631, 1.369, 19.915], [-0.004, 7.463, 15.853], [6.979, 3.494, 18.987], [5.28, 6.948, 16.087], [5.787, 9.941, 16.436], [6.139, 5.854, 16.712], [1.063, 2.924, 13.334], [10.126, 8.911, 15.646], [3.755, 0.197, 16.75], [5.304, 4.607, 17.137], [2.122, 9.676, 12.446], [0.223, 1.59, 15.261], [1.113, 2.765, 14.878], [0.592, 4.074, 15.528], [1.547, 1.397, 20.442], [6.945, 10.292, 17.322], [1.646, 6.679, 19.652], [2.884, 4.404, 18.319], [3.465, 7.479, 15.321], [6.968, 6.428, 17.846], [6.539, 1.015, 18.198], [4.384, 3.573, 15.344]]}, "run_times": ["melt and quench of 2 cells with the learned potential PET-MAD, 64 runs (170 atoms): 2,089 to 5,265 s each on 4 vCPUs (AMD EPYC, Intel Xeon).", "r²SCAN relaxation, 128 runs (170 atoms): 126 to 1,198 s each on 16 vCPUs (AMD EPYC, Intel Xeon).", "HSE06 single point, 4 runs (170 atoms): 763 to 935 s each on 16 vCPUs (Intel Xeon)."]}